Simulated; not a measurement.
{"formula": "Pd3V2S8", "space_group": "Pbam", "property": "electric field gradients and quadrupole couplings", "method": {"name": "r²SCAN", "program": "dft", "known_error": "In our tests on 74 crystals, 83 quadrupole couplings of various elements lay typically 10% from the measured ones, and within 25% four times in five, though small ones can be far off."}, "notes": ["The gradients are for atoms at rest. Vzz is the tensor's principal value of largest size. A coupling is the size of eQVzz/h, for the isotope's tabulated quadrupole moment Q (Stone, IAEA, INDC(NDS)-0833, 2021). A site's number counts its element's sites in the structure's order."], "caution": "Some of these results are doubtful; see the notes after them.", "values": {"sites": {"Pd1": {"Vzz_1e21_V_per_m2": null}, "Pd2": {"Vzz_1e21_V_per_m2": null}, "V": {"Vzz_1e21_V_per_m2": -4.2, "asymmetry": 0.64, "Vzz_axis": "at 45° to its shortest bond (to S)", "isotope": "51V", "quadrupole_coupling_size_MHz": 5.28, "highest_NQR_line_MHz": 1.08}, "S1": {"Vzz_1e21_V_per_m2": -2.72, "asymmetry": 0.9, "isotope": "33S", "quadrupole_coupling_size_MHz": 4.57, "highest_NQR_line_MHz": 2.57}, "S2": {"Vzz_1e21_V_per_m2": -4.77, "asymmetry": 0.94, "isotope": "33S", "quadrupole_coupling_size_MHz": 8.0, "highest_NQR_line_MHz": 4.55}, "S3": {"Vzz_1e21_V_per_m2": -4.92, "asymmetry": 0.55, "isotope": "33S", "quadrupole_coupling_size_MHz": 8.25, "highest_NQR_line_MHz": 4.33}, "S4": {"Vzz_1e21_V_per_m2": -4.7, "asymmetry": 0.52, "isotope": "33S", "quadrupole_coupling_size_MHz": 7.88, "highest_NQR_line_MHz": 4.11}}}, "structure": {"cell": {"a": 10.305, "b": 14.415, "c": 3.381}, "sites": [["Pd", "2a", 0, 0, 0], ["Pd", "4g", 0.1312, 0.2751, 0], ["V", "4h", 0.2041, 0.8755, 0.5], ["S", "4g", 0.0434, 0.8428, 0], ["S", "4g", 0.2254, 0.9929, 0], ["S", "4h", 0.0707, 0.378, 0.5], ["S", "4h", 0.2359, 0.7161, 0.5]], "relaxed_in": "r²SCAN", "starting_structure": "a guess, made by putting other elements into a known structure and scaling its cell"}, "ground_state": {"method": "r²SCAN", "program": "dft", "energy_above_hull_meV_per_atom": 39, "magnetic_order": "none"}, "notes_on_the_results": {"notes": ["In 10²¹ V/m², Vzz comes out as +2.6 (asymmetry 0.79) at Pd1 and +5.8 (asymmetry 0.00) at Pd2. That isn't given as a value, since it's what is left of large parts that cancel, on which our codes have disagreed.", "By Löwdin's projections, V's d orbitals hold 3.77 electrons, and dxy + dx²−y² − (dxz + dyz)/2 − dz² is −0.08, with z along the axis of Vzz. These counts move charge from anions to cations, so they compare only between sites with like neighbours, and to about 0.03 electron. A positive imbalance makes Vzz more positive, but uneven p orbitals, which aren't counted, often outweigh it.", "Where the asymmetry is near 1, Vzz's sign and axis say little.", "The remaining notes are on the crystal's structure and ground state.", "Another structure of this formula, one from OQMD in space group P-3m1, lies 19 meV per atom below the crystal.", "In r²SCAN, a gap as narrow as this crystal's is often half the real one, or less."]}, "run_times": {"this_property": ["r²SCAN single point with electric field gradients (26 atoms, 84 k-points): 18 s on 16 vCPUs (Intel Xeon).", "r²SCAN single point (26 atoms, 84 k-points): 12 s on 16 vCPUs (AMD EPYC).", "Together these used 8.0 vCPU-minutes."]}}